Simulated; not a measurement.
{"formula": "CrFe14Co", "space_group": "Cmmm", "property": "magnetocrystalline anisotropy and orbital moments", "method": {"name": "r²SCAN with spin–orbit coupling, in the projected form, by second variation, summed by tetrahedra, without the spins' canting", "program": "dft", "known_error": "On 20 ferromagnetic metals in our tests, given their measured structures and orders, it had the measured easy direction for 16 and the anisotropy constant within a factor of two for 10, but another order can reverse its sign. r²SCAN has no unique form for spins that can tilt. On 60 random magnets with small cells, in the DFT code but with smearing, older PAW data and coarser k-meshes, the spin–orbit part in its multicollinear form, which we trust less, differed from the projected form's by a median of 21%, and had the other sign for 6."}, "notes": ["The anisotropy field is 2K/M, the magnetic hardness is √(K/μ₀M²), and the bound on the energy product is for a coercivity as large as that field.", "The anisotropy is for 0 K, and includes the dipolar energy. We haven't tested the orbital moments against measurements.", "The remaining notes are on the crystal's structure and ground state.", "r²SCAN puts the magnetic metals Cr, Fe and Co too low in energy beside many of their compounds, so one that has been made can seem unstable, most of all where that element is among its competing phases.", "r²SCAN can give a metal moments that are too large, or that the real one lacks, and can choose the wrong order."], "values": {"anisotropy_constant_MJ_per_m3": 0.16, "anisotropy_energy_meV_per_magnetic_atom": 0.011, "easy_axis": "c", "hard_axis": "b", "direction_is_clear_of_the_k_point_error": true, "anisotropy_field_T": 0.18, "magnetic_hardness_parameter": 0.2, "bound_on_the_energy_product_kJ_per_m3": 287, "spin_magnetisation_T": 2.19, "orbital_moments_μB": {"spins along c": {"Cr": -0.019, "Fe1": 0.047, "Fe2": 0.05, "Fe3": 0.047, "Fe4": 0.05, "Fe5": 0.05, "Fe6": 0.051, "Co": 0.067}, "spins along a": {"Cr": -0.017, "Fe1": 0.049, "Fe2": 0.051, "Fe3": 0.049, "Fe4": 0.048, "Fe5": 0.048, "Fe6": 0.048, "Co": 0.07}}}, "structure": {"cell": {"a": 5.713, "b": 8.104, "c": 8.067}, "sites": [["Cr", "2a", 0, 0, 0], ["Fe", "2c", 0.5, 0, 0.5], ["Fe", "2d", 0, 0, 0.5], ["Fe", "4e", 0.25, 0.25, 0], ["Fe", "4f", 0.25, 0.25, 0.5], ["Fe", "8n", 0, 0.2487, 0.25], ["Fe", "8o", 0.2552, 0, 0.2508], ["Co", "2b", 0.5, 0, 0]], "relaxed_in": "r²SCAN", "starting_structure": "a calculated one from the Alexandria database"}, "ground_state": {"method": "r²SCAN", "program": "dft", "energy_above_hull_meV_per_atom": 20, "magnetic_order": "ferrimagnetic"}, "notes_on_the_results": {"notes": ["In the calculated order, spins are parallel out to 2.46 Å, and opposed in all of the Cr–Fe3 pairs at 2.48 Å and in none of the Fe1–Fe4 pairs at 2.48 Å. An element's sites are numbered as they come in the structure. The real crystal's pattern can be another.", "Spin–orbit coupling is added to the collinear state by second variation. In r²SCAN the spin moments within atomic spheres are Cr −2.70, Fe1 2.75, Fe2 2.77, Fe3 2.76, Fe4 2.75, Fe5 2.69, Fe6 2.75, Co 1.89 μB. The magnetic atoms are taken to be those of Cr, Fe1, Fe2, Fe3, Fe4, Fe5, Fe6 and Co.", "The easiest direction is c. Spins along a cost 0.0114 meV per magnetic atom more, and along b, the hardest, 0.0133. The barrier between the first two is K = 0.156 MJ/m³, to within about 0.043 from the k-points and how they are summed.", "In meV per magnetic atom, the energy along a less that along c is made of +0.0109 from spin–orbit coupling in second variation with smearing, +0.0063 from removing the smearing and −0.0058 from the dipolar fields between the atoms (without a sample's shape). Half the change in each element's spin–orbit energy is Cr −0.0005, Fe +0.0147, Co −0.0037. That splits what two elements cause together equally between them, and would add up to the first part if second order were exact. The shares leave out what removing the smearing adds, so they are at best a rough guide to which element causes the anisotropy.", "Orbital moments are means over a site's atoms, projected on orthogonalised (Löwdin) atomic orbitals, in second variation, and positive where parallel to the atom's spin.", "The dipolar part is summed over the spin density of the run without spin–orbit coupling. It leaves out each atom's field on itself, taking an atom to be all the points that lie nearest to it. With touching spheres as the atoms, it would be −0.0057 meV per magnetic atom, in place of −0.0058.", "In its projected form, r²SCAN sees the spin density only along the direction that is being tested, so a tilt of the spins away from that direction has no exchange field. Symmetry lets the spins cant when they lie along some of these directions. The projected form leaves out the energy of that canting, which can exceed the whole anisotropy, and reverse its sign.", "The finest k-mesh has 2,048 points. The directions' energies are summed on it by tetrahedra, which have no smearing but converge more slowly with the k-mesh. The density, the spin and orbital moments and the elements' shares have a Gaussian smearing of 0.1 eV. The PAW data and the cutoff, of 561 eV, are the defaults of the DFT code."]}, "run_times": {"this_property": ["r²SCAN single point (16 atoms, 256 k-points, spin-polarised): 31 s on 8 vCPUs (Intel Xeon).", "NumPy and SciPy, dipolar sum over the spin density: 6 s on 8 vCPUs (Intel Xeon).", "r²SCAN single point with force-theorem magnetic anisotropy, continued from the converged state (16 atoms, 256 k-points, 2,048-point k-mesh for the non-self-consistent bands, spin-polarised): 6.2 min on 8 vCPUs (Intel Xeon).", "Together these used 54 vCPU-minutes."]}}